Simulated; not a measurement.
{"material": "amorphous Y₄₈Zr₃₀Al₂₂ oxide", "family": "amorphous high-κ oxides", "design": {"base": "Y", "second": "Zr", "second_percent": 30, "third": "Al", "third_percent": 22, "fourth": null, "fourth_percent": 0, "nitrogen": 0}, "nominal_atomic_percent": {"Al": 8.3, "O": 62.26, "Y": 18.11, "Zr": 11.32}, "method": "One cell of this glass, which learned potentials quenched from the melt and DFT then relaxed. One cell's values scatter about the glass's. Springs kept the hot anions from pairing. So fast a quench leaves more disorder than a real glass has, and the composition may really crystallise or unmix. VASP then calculated the cells in r²SCAN+rVV10 at one k-point, without spin. A cell counts as relaxed if no force is over 0.15 eV/Å. A learned potential proposes how the ions follow a strain or a field, and directions in which it slides are pinned. That can leave one cell's modulus a fifth too high. The moduli are Voigt's averages, an upper bound. Neighbours are counted within 1.32 times the cation's usual distance to its three nearest anions, and their means are over the cations. The mean bond length averages each kind of bond's median. The formation energy is from the elements' crystals and molecules, whose runs had their own cutoff and k-meshes, with no correction. The electrons' responses are plain r²SCAN's. The spectrum is of independent electrons on a finer mesh, with the empty bands raised by HSE06's shift. Tauc's line is fitted where α is 30,000 to 200,000 per cm, and no gap is given where it ends well below the cells' lowest transitions. The index is at 633 nm, from ε∞ in a finite field, with that spectrum's dispersion.", "check_against_measurements": {"summary": "Against measurements on dense films and bulk glasses of oxides and oxynitrides, this method's mean error, and its root-mean-square error in a change, were: density 1% low and 5% (45 cases); Young's modulus 18% low and 21% (29 cases); index 1% high and 3% (34 cases); dielectric constant κ 3% low and 37% (76 cases); Tauc gap 13% low and 23% (31 cases, and 1 with no value). Over amorphous materials of all sorts, they were 1% high and 2% for 50 bond lengths, and 1% high and 13% for 53 coordination numbers. No formation energy or thermal conductivity was compared.", "properties": {"density": {"bar": "met", "least_change_taken_as_resolved": "12%"}, "Young's modulus": {"bar": "missed, with an error in a change of 21% (23% among films), against a bar of 11% and 64% for predicting no change", "least_change_taken_as_resolved": "26%"}, "refractive index": {"bar": "missed, with an error in a change of 4.1% among films, against a bar of 3.5% and 19% for predicting no change", "least_change_taken_as_resolved": "7%"}, "dielectric constant κ": {"bar": "missed, with an error in a change of 37% (45% among films), against a bar of 15% and 90% for predicting no change", "least_change_taken_as_resolved": "57%"}, "Tauc gap": {"bar": "missed, with an error in a change of 23%, against a bar of 9% and 39% for predicting no change", "least_change_taken_as_resolved": "26%"}, "mean bond length": {"bar": "missed, with an error in a change of 2.7% among films, against a bar of 2% and 22% for predicting no change", "least_change_taken_as_resolved": "4%"}, "mean coordination number": {"bar": "missed, with an error in a change of 13% (15% among films), against a bar of 10% and 69% for predicting no change", "least_change_taken_as_resolved": "17%"}}}, "known_limit": "In the comparison with measurements, five of nine films with much La or Zr had a calculated κ of 1.6 to 1.8 times the measured one, though two of LaLuO₃ had a third too little. So a rise in κ that comes from adding either may not be real.", "atoms_in_the_cell": {"Al": 9, "O": 61, "Y": 17, "Zr": 11}, "density_g_per_cm3": 4.896, "youngs_modulus_gpa": 106.846, "mean_coordination": 5.973, "mean_bond_length_angstrom": 2.157, "formation_energy_ev_per_atom": -3.631, "bulk_modulus_gpa": 89.181, "shear_modulus_gpa": 41.085, "failures": [], "structure_from_the_learned_potential": {"cubic_cell_side_angstrom": 10.919, "positions_angstrom": {"Al": [[0.451, 0.974, 7.572], [3.624, 2.394, 9.025], [3.071, 1.456, 5.871], [8.239, 2.392, 0.382], [1.761, 1.536, 3.68], [4.207, 6.189, 1.734], [4.399, 5.144, 4.077], [4.083, 6.236, 6.591], [6.859, 3.608, 3.315]], "O": [[9.815, 0.132, 7.168], [4.693, 6.419, 9.476], [0.375, 0.494, 3.321], [0.77, 0.609, 9.276], [9.855, 2.83, 3.877], [6.799, 2.894, 4.922], [7.2, 7.568, 9.679], [7.706, 7.701, 4.298], [1.633, 10.28, 0.988], [5.903, 6.135, 0.951], [3.846, 7.813, 1.137], [10.48, 8.493, 4.327], [6.885, 4.487, 8.499], [10.766, 2.707, 7.299], [1.723, 0.452, 6.511], [1.576, 7.032, 9.79], [5.107, 3.812, 3.028], [9.92, 2.131, 1.145], [5.328, 6.567, 3.446], [9.266, 7.582, 6.679], [3.01, 2.052, 10.62], [7.785, 5.131, 3.137], [10.873, 4.571, 0.264], [2.672, 5.926, 7.559], [2.091, 2.352, 2.166], [2.067, 2.703, 4.956], [6.508, 8.849, 1.157], [1.326, 8.892, 7.582], [7.763, 0.727, 10.843], [8.801, 7.296, 1.265], [0.781, 7.578, 1.775], [4.52, 9.701, 9.824], [9.799, 5.836, 8.899], [4.367, 3.985, 8.98], [5.069, 1.397, 8.805], [4.277, 9.203, 6.454], [8.311, 0.489, 4.484], [3.057, 0.445, 4.261], [10.37, 8.782, 10.081], [10.478, 5.716, 3.357], [9.143, 2.416, 9.616], [7.633, 2.358, 2.268], [3.443, 7.138, 5.2], [4.322, 4.635, 5.762], [5.64, 2.823, 0.243], [3.063, 5.45, 2.963], [7.32, 10.15, 8.885], [0.508, 5.93, 5.768], [5.769, 6.798, 6.689], [3.058, 2.492, 7.37], [5.245, 9.547, 3.655], [8.625, 4.939, 6.086], [3.719, 4.822, 0.547], [7.972, 4.158, 0.26], [4.629, 0.899, 1.836], [2.086, 8.918, 3.564], [4.86, 1.176, 6.065], [1.411, 4.136, 8.93], [6.744, 9.762, 5.897], [7.443, 1.747, 7.302], [9.437, 10.173, 1.866]], "Y": [[5.482, 10.469, 7.646], [10.612, 6.791, 0.124], [0.379, 7.039, 7.658], [1.513, 9.374, 9.714], [5.631, 3.136, 7.06], [8.379, 9.248, 10.908], [8.891, 2.764, 5.804], [2.328, 9.424, 5.694], [1.645, 4.05, 6.608], [6.055, 0.568, 4.365], [3.593, 9.792, 2.268], [5.588, 0.587, 10.797], [1.503, 6.711, 3.765], [7.687, 6.413, 7.868], [8.931, 9.534, 5.623], [1.021, 1.388, 0.444], [9.596, 4.236, 2.11]], "Zr": [[8.49, 0.786, 8.6], [7.173, 7.098, 2.343], [3.94, 2.871, 1.487], [10.357, 4.001, 9.349], [9.35, 1.095, 2.882], [2.888, 5.491, 9.61], [6.027, 4.632, 10.316], [5.547, 8.192, 5.095], [0.261, 9.324, 2.53], [5.384, 7.989, 10.522], [9.353, 6.336, 4.893]]}}, "structure_relaxed_by_dft": {"cubic_cell_side_angstrom": 10.819, "positions_angstrom": {"Al": [[0.383, 0.891, 7.592], [3.591, 2.316, 8.975], [2.992, 1.469, 5.782], [7.846, 2.538, 0.295], [1.748, 1.713, 3.572], [4.23, 6.119, 1.764], [4.254, 5.233, 4.221], [4.086, 6.008, 6.814], [6.809, 3.67, 3.38]], "O": [[9.674, 0.006, 7.201], [4.491, 6.338, 9.281], [0.46, 0.729, 2.877], [0.845, 0.575, 9.259], [9.85, 2.755, 3.772], [6.76, 2.726, 4.842], [7.082, 7.347, 9.582], [7.759, 7.687, 4.268], [1.825, 10.166, 0.979], [5.897, 6.224, 0.95], [3.806, 7.695, 1.042], [10.753, 8.853, 4.44], [6.736, 4.446, 8.39], [10.549, 2.572, 7.324], [1.561, 0.529, 6.376], [1.494, 6.927, 9.744], [5.077, 3.894, 3.073], [9.887, 2.251, 0.826], [5.276, 6.55, 3.438], [9.174, 7.447, 6.564], [3.305, 1.8, 10.629], [7.766, 5.139, 3.323], [0.11, 4.715, 0.433], [2.524, 5.674, 7.608], [2.261, 2.529, 2.115], [2.052, 2.795, 4.916], [6.233, 9.086, 0.916], [1.393, 8.786, 7.521], [7.731, 0.721, 0.072], [8.533, 7.451, 1.3], [0.7, 7.577, 1.764], [4.217, 9.559, 9.568], [9.77, 5.639, 8.832], [4.277, 3.918, 8.988], [5.079, 1.381, 8.683], [4.057, 9.178, 6.147], [8.319, 0.44, 4.27], [2.912, 0.481, 4.152], [10.225, 8.706, 9.862], [10.332, 5.785, 3.282], [8.603, 2.498, 9.366], [7.649, 2.56, 2.201], [3.49, 6.734, 5.254], [4.469, 4.513, 5.842], [5.942, 2.828, 0.19], [3.028, 5.438, 2.936], [6.989, 10.066, 8.967], [0.441, 5.796, 5.723], [5.722, 6.805, 6.75], [2.994, 2.405, 7.337], [5.571, 9.23, 3.433], [8.493, 4.7, 6.076], [3.863, 4.735, 0.574], [8.157, 4.344, 0.164], [4.898, 0.924, 2.014], [2.338, 8.704, 3.461], [4.747, 1.131, 5.927], [1.377, 3.746, 9.157], [6.627, 9.643, 5.87], [7.312, 1.476, 7.074], [9.469, 10.06, 1.772]], "Y": [[5.292, 10.356, 7.489], [10.36, 6.796, 0.155], [0.349, 6.97, 7.603], [1.644, 9.227, 9.648], [5.622, 3.004, 6.995], [8.301, 9.245, 10.785], [8.845, 2.531, 5.695], [2.006, 9.433, 5.529], [1.437, 3.91, 6.693], [6.049, 0.534, 4.271], [3.752, 9.647, 2.199], [5.544, 0.461, 10.654], [1.454, 6.615, 3.756], [7.694, 6.278, 7.788], [8.829, 9.401, 5.523], [1.175, 1.404, 0.483], [9.493, 4.241, 2.09]], "Zr": [[8.292, 0.722, 8.54], [6.902, 7.491, 2.376], [4.145, 2.815, 1.549], [10.112, 3.851, 9.612], [9.245, 1.136, 2.584], [2.678, 5.29, 9.68], [5.93, 4.739, 10.167], [5.361, 8.055, 5.127], [0.447, 9.361, 2.476], [5.245, 7.922, 10.271], [9.113, 6.094, 4.827]]}}, "run_times": ["melt and quench on the learned potential PET-MAD-S 1.6 (with VASP's single points, to correct its pressure), 6 runs (98 to 101 atoms): 7,141 to 10,897 s each on 4 vCPUs (AMD EPYC).", "r²SCAN+rVV10 relaxation in VASP, 6 runs (98 to 101 atoms): 291 to 909 s each on 16 vCPUs (AMD EPYC, Intel Xeon).", "r²SCAN response to a field in VASP, 4 runs (98 to 101 atoms): 1,328 to 2,577 s each on 16 vCPUs (AMD EPYC).", "r²SCAN+rVV10 force constants in VASP, 4 runs (98 to 101 atoms): 465 to 1,028 s each on 16 vCPUs (AMD EPYC).", "r²SCAN+rVV10 elastic constants in VASP, 6 runs (98 to 101 atoms): 778 to 1,103 s each on 16 vCPUs (AMD EPYC, Intel Xeon).", "HSE06 levels in VASP, 4 runs (98 to 101 atoms): 209 to 425 s each on 16 vCPUs (AMD EPYC).", "r²SCAN optical spectrum in VASP, 4 runs (98 to 101 atoms): 609 to 1,165 s each on 16 vCPUs (AMD EPYC)."]}